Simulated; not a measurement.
{"formula": "La4Bi3", "space_group": "I-43d", "property": "electric field gradients and quadrupole couplings", "method": {"name": "r²SCAN+rVV10", "program": "dft", "known_error": "These runs use the DFT code's usual PAW data, as the ground state did."}, "notes": ["Spin–orbit coupling is left out, which can move the gradients at and beside Bi. In our tests it moved some heavy elements' by next to nothing, and Bi's in Bi₂Se₃ by over half."], "caution": "Some of these results are doubtful; see the notes after them.", "structure": {"cell": {"a": 9.86}, "sites": [["La", "16c", 0.0707, 0.0707, 0.0707], ["Bi", "12a", 0.375, 0, 0.25]], "relaxed_in": "r²SCAN+rVV10", "starting_structure": "a calculated one from the Materials Project"}, "values": {"sites": {"La": {"Vzz_1e21_V_per_m2": -2.4, "asymmetry": 0.0, "isotope": "139La", "quadrupole_coupling_size_MHz": 12.0, "highest_NQR_line_MHz": 2.56}, "Bi": {"Vzz_1e21_V_per_m2": 15.7, "asymmetry": 0.0, "Vzz_axis": "along ⟨100⟩", "isotope": "209Bi", "quadrupole_coupling_size_MHz": 160, "highest_NQR_line_MHz": 26.7}}}, "ground_state": {"method": "r²SCAN+rVV10", "program": "dft", "energy_above_hull_meV_per_atom": 16, "magnetic_order": "ferromagnetic"}, "notes_on_the_results": {"notes": ["The gradients are for atoms at rest. Vzz is the tensor's principal value of largest size. A coupling is the size of eQVzz/h, for the isotope's tabulated quadrupole moment Q (Stone, IAEA, INDC(NDS)-0833, 2021, and for Bi arXiv:2503.19488).", "Among the atoms of Bi, Vzz lies along 3 different directions.", "By Löwdin's projections in the DFT code, Bi's p orbital along the axis of Vzz holds 1.25 electrons, and the two across it 1.26 each on average. These counts move charge from anions to cations, so they compare only between sites with like neighbours, and to about 0.03 electron. In our tests an imbalance of under 0.2 electron followed the gradient poorly.", "At La, a coarser mesh of k-points may change the gradient by up to a quarter, or by 0.04 × 10²¹ V/m² where it is small.", "The remaining notes are on the crystal's structure and ground state.", "DFT often gives a metal weak moments that the real one lacks, so this one's may not be real."]}, "run_times": {"this_property": ["r²SCAN+rVV10 single point with electric field gradients (14 atoms, 8×8×8 k-mesh, spin-polarised): 13 min on 4 vCPUs (Intel Xeon).", "r²SCAN+rVV10 single point with electric field gradients on a coarser k-mesh as a check (14 atoms, 6×6×6 k-mesh, spin-polarised): 5.2 min on 4 vCPUs (Intel Xeon).", "r²SCAN+rVV10 single point (14 atoms, 6×6×6 k-mesh, spin-polarised): 86 s on 16 vCPUs (AMD EPYC).", "Together these used 96 vCPU-minutes."]}}